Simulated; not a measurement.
{"formula": "BiSb7Te12", "space_group": "C2/m", "property": "self-trapping of a carrier as a small polaron", "of": {"carrier": "electron"}, "method": {"name": "r²SCAN+rVV10 supercell at one k-point, searched from several distortions in PBEsol, with the carrier's self-interaction avoided by taking its energy from an orbital of the distorted, neutral cell and its forces from a run with a twentieth of it", "program": "VASP 6.6.1, with our DFT code for the permittivities", "known_error": "In 34 cases in oxides and halides, of which only three were free holes, it agreed with measurement on whether a carrier traps itself."}, "notes": ["A starting distortion around a single atom was calculated for Sb, and for no other element. A lower state may have been missed, since the starting structures covered three of the four sites of Sb.", "Only a few of the crystal's bonds and sites were distorted, so a trap elsewhere isn't ruled out.", "The values leave out spin–orbit coupling.", "The remaining notes are on the crystal's structure and ground state.", "The ground state's band edges weren't searched for again with spin–orbit coupling, so its gap with that may be too wide. The ground state's two gaps alone don't show whether spin–orbit coupling has inverted the bands.", "Without spin–orbit coupling, the gap in r²SCAN+rVV10 of a compound of Pb, Bi or Po can be far wider than the real one, as it is in PbTe and Bi₂Te₃.", "With spin–orbit coupling a gap in r²SCAN+rVV10 is usually too narrow, unless the bands are inverted, so it needn't be nearer the real one than the gap without."], "values": {"trapping_energy_eV": 0.0}, "structure": {"cell": {"a": 14.898, "b": 17.192, "c": 11.474, "beta": 115.62}, "sites": [["Bi", "4i", 0.1035, 0, 0.8066], ["Sb", "4i", 0.3949, 0, 0.1879], ["Sb", "8j", 0.1004, 0.2498, 0.8055], ["Sb", "8j", 0.146, 0.375, 0.1919], ["Sb", "8j", 0.1477, 0.1257, 0.1908], ["Te", "2a", 0, 0, 0], ["Te", "2b", 0, 0.5, 0], ["Te", "4g", 0, 0.2499, 0], ["Te", "4i", 0.2198, 0, 0.6411], ["Te", "4i", 0.2852, 0, 0.3531], ["Te", "8j", 0.0341, 0.3754, 0.3547], ["Te", "8j", 0.0393, 0.1284, 0.3591], ["Te", "8j", 0.215, 0.2503, 0.6455], ["Te", "8j", 0.2491, 0.3741, -0.0004]], "relaxed_in": "r²SCAN+rVV10", "starting_structure": "an ordered model of a disordered alloy, made by putting other elements into a structure from the Materials Project or the Crystallography Open Database and relaxing it with the learned potential PET-OMat"}, "ground_state": {"method": "r²SCAN+rVV10", "program": "our DFT code", "energy_above_hull_meV_per_atom": 0, "magnetic_order": "none"}, "notes_on_the_results": {"notes": ["The supercell has 80 atoms, and its images lie 13.7 Å apart. In that cell, at one mean-value k-point, away from Γ, VASP relaxed five starting distortions with PBEsol, in which none bound the electron, and then the likeliest of them with r²SCAN+rVV10. In r²SCAN+rVV10, at that k-point, the undistorted cell's lowest empty orbital is 55% on Sb, 37% on Te and 8% on Bi, counting only what lies within spheres about the atoms, which would miss much of it if it is s-like.", "No self-trapped electron was found. From the likeliest starting structure it spread too far to count as localised in both functionals, even when the forces that it exerts on the atoms were artificially increased. So the trapping energy is given as 0. A large polaron, wider than the cell, isn't ruled out."]}, "run_times": {"this_property": ["Our DFT code, r²SCAN single point (40 atoms, 8 k-points): 31 s on 4 vCPUs (Intel Xeon).", "Our DFT code, r²SCAN single point (40 atoms, 36 k-points): 30 s on 16 vCPUs (AMD EPYC).", "Our DFT code, r²SCAN single point with band energies, 4 runs (40 atoms, 3×3×3 k-mesh): from 37 s (bands at 30 k-points) to 77 s (bands at 59 k-points) on 16 vCPUs (AMD EPYC), summing to 3.2 min.", "Our DFT code, r²SCAN DFPT permittivity and Born charges with their ground state (40 atoms, 9 k-points): 3.4 min on one H100 GPU.", "Our DFT code, r²SCAN DFPT Γ-point phonons with their ground state (40 atoms, 9 k-points): 11 s on one H100 GPU."]}}